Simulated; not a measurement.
{"series": "Responses to fields and strains: HfO2 with 2n La on cation sites and n anion vacancies, in a cell of 32 formula units, with the dopants filling adjacent cation planes in turn, normal to the polar phase's c axis, stress-free", "what_changes": "the number n", "about": "These values are gathered from the members' own records, and the series may have further members that aren't given here. A pair of members is compared in the methods that have both. The methods disagree on it if two put it in opposite orders, each by more than any stated margin, and it's otherwise too close to tell if one is within that margin. Signs are counted likewise. A percentage is null where the mean size is within the margin. Agreement between methods doesn't show that they're right.", "quantities": [{"quantity": "the polar phase's mean static permittivity", "methods_and_checks": ["DFT, for one domain at 0 K, from structures that the learned potential PET-MAD proposed. Each functional has its own relaxations. Against measurements, the static permittivity of stress-free cells in r²SCAN+rVV10 had errors of −31 to +145% (8 values) in HfO2 and its alloys and −11 to +27% (6 values) in ZrO2 and its alloys."], "members": [{"member": "n = 0 (Hf32O64)", "r²SCAN+rVV10": 20.9, "r²SCAN": 21.6, "PBEsol": 22.3, "LDA": 21.1, "HSE06": 20.8}, {"member": "n = 1 (Hf30La2O63)", "r²SCAN+rVV10": 22.0, "r²SCAN": 22.8, "PBEsol": 23.3, "LDA": 22.0, "HSE06": 21.9}, {"member": "n = 2 (Hf28La4O62)", "note": "In every method the polar cell lies 31 to 32% of the way from the pure phase to the antipolar phase, so its piezoelectric constants can be far from an undistorted one's.", "r²SCAN+rVV10": 22.8, "r²SCAN": 23.6, "PBEsol": 24.2, "LDA": 23.0, "HSE06": 22.8}], "agreement": {"margin": 0.2, "all methods": {"on_each_member's_sign": {"agree": 3, "disagree": 0}, "on_each_pair's_order": {"agree": 3, "disagree": 0}}, "r²SCAN against r²SCAN+rVV10": {"on_each_member's_sign": {"agree": 3, "disagree": 0}, "on_each_pair's_order": {"agree": 3, "disagree": 0}, "mean_difference": 0.767, "mean_absolute_difference_as_percent_of_the_mean_size": 3.5, "mean_absolute_difference_in_changes_between_members_as_percent_of_their_mean_size": 5.3}, "PBEsol against r²SCAN+rVV10": {"on_each_member's_sign": {"agree": 3, "disagree": 0}, "on_each_pair's_order": {"agree": 3, "disagree": 0}, "mean_difference": 1.37, "mean_absolute_difference_as_percent_of_the_mean_size": 6.2, "mean_absolute_difference_in_changes_between_members_as_percent_of_their_mean_size": 5.3}, "LDA against r²SCAN+rVV10": {"on_each_member's_sign": {"agree": 3, "disagree": 0}, "on_each_pair's_order": {"agree": 3, "disagree": 0}, "mean_difference": 0.133, "mean_absolute_difference_as_percent_of_the_mean_size": 0.6, "mean_absolute_difference_in_changes_between_members_as_percent_of_their_mean_size": 10.5}, "HSE06 against r²SCAN+rVV10": {"on_each_member's_sign": {"agree": 3, "disagree": 0}, "on_each_pair's_order": {"agree": 3, "disagree": 0}, "mean_difference": -0.0667, "mean_absolute_difference_as_percent_of_the_mean_size": 0.3, "mean_absolute_difference_in_changes_between_members_as_percent_of_their_mean_size": 5.3}}}, {"quantity": "the polar phase's e33, in C/m²", "methods_and_checks": ["DFT, for one domain at 0 K, from structures that the learned potential PET-MAD proposed. Each functional has its own relaxations. Signs are for an axis along the polarisation, as counted from the fluorite structure. This quantity wasn't checked against measurements in HfO2 or ZrO2."], "members": [{"member": "n = 0 (Hf32O64)", "r²SCAN+rVV10": -1.4, "r²SCAN": -1.27, "PBEsol": -1.34, "LDA": -1.47, "HSE06": -1.3}, {"member": "n = 1 (Hf30La2O63)", "r²SCAN+rVV10": -1.53, "r²SCAN": -1.41, "PBEsol": -1.45, "LDA": -1.59, "HSE06": -1.44}, {"member": "n = 2 (Hf28La4O62)", "note": "In every method the polar cell lies 31 to 32% of the way from the pure phase to the antipolar phase, so its piezoelectric constants can be far from an undistorted one's.", "r²SCAN": -0.91, "PBEsol": -0.92, "LDA": -1.02, "HSE06": -0.93}]}, {"quantity": "the polar phase's d33 with its plane clamped, in pm/V", "methods_and_checks": ["DFT, for one domain at 0 K, from structures that the learned potential PET-MAD proposed. Each functional has its own relaxations. Signs are for an axis along the polarisation, as counted from the fluorite structure. This quantity wasn't checked against measurements in HfO2 or ZrO2."], "members": [{"member": "n = 0 (Hf32O64)", "r²SCAN+rVV10": -3.42, "r²SCAN": -3.1, "PBEsol": -3.42, "LDA": -3.64, "HSE06": -3.11}, {"member": "n = 1 (Hf30La2O63)", "r²SCAN+rVV10": -4.15, "r²SCAN": -3.81, "PBEsol": -4.1, "LDA": -4.35, "HSE06": -3.84}, {"member": "n = 2 (Hf28La4O62)", "note": "In every method the polar cell lies 31 to 32% of the way from the pure phase to the antipolar phase, so its piezoelectric constants can be far from an undistorted one's.", "r²SCAN": -2.6, "PBEsol": -2.7, "LDA": -2.87, "HSE06": -2.6}]}, {"quantity": "the tetragonal phase's mean static permittivity", "methods_and_checks": ["DFT, for one domain at 0 K, from structures that the learned potential PET-MAD proposed. Each functional has its own relaxations. Against measurements, the static permittivity of stress-free cells in r²SCAN+rVV10 had errors of −31 to +145% (8 values) in HfO2 and its alloys and −11 to +27% (6 values) in ZrO2 and its alloys."], "members": [{"member": "n = 0 (Hf32O64)", "r²SCAN+rVV10": 79.6, "r²SCAN": 122.1, "PBEsol": 85.4, "LDA": 56.2, "HSE06": 81.3}, {"member": "n = 1 (Hf30La2O63)", "note": "In every method the tetragonal cell has distorted with the cell's own period, and only 27 to 30% of the Hf and Zr that could have eight bonds keep them. That can halve its permittivity. The tetragonal phase's ions don't respond linearly to fields of ±1 MV/cm in r²SCAN+rVV10, so its linear values may hold only for much smaller ones.", "r²SCAN+rVV10": 29.2, "r²SCAN": 44.7, "PBEsol": 35.6, "LDA": 41.5, "HSE06": 30.6}, {"member": "n = 2 (Hf28La4O62)", "note": "In every method the tetragonal cell has distorted with the cell's own period, and only 29 to 43% of the Hf and Zr that could have eight bonds keep them. That can halve its permittivity. In r²SCAN+rVV10 the tetragonal cell would deform if it were wholly free, so its permittivity is only that of a held cell. The other methods weren't tested for that. The tetragonal phase's atoms moved further after its cell was relaxed, which leaves a stress of 0.3 GPa in r²SCAN+rVV10.", "LDA": 27.5, "HSE06": 29.0}]}, {"quantity": "the monoclinic phase's mean static permittivity", "methods_and_checks": ["DFT, for one domain at 0 K, from structures that the learned potential PET-MAD proposed. Each functional has its own relaxations. Against measurements, the static permittivity of stress-free cells in r²SCAN+rVV10 had errors of −31 to +145% (8 values) in HfO2 and its alloys and −11 to +27% (6 values) in ZrO2 and its alloys."], "members": [{"member": "n = 0 (Hf32O64)", "r²SCAN+rVV10": 17.3, "r²SCAN": 17.6, "PBEsol": 18.2, "LDA": 17.5, "HSE06": 17.0}, {"member": "n = 1 (Hf30La2O63)", "r²SCAN+rVV10": 17.8, "r²SCAN": 18.3, "PBEsol": 18.8, "LDA": 17.9, "HSE06": 17.8}, {"member": "n = 2 (Hf28La4O62)", "r²SCAN+rVV10": 19.4, "r²SCAN": 20.0, "PBEsol": 20.7, "LDA": 19.5, "HSE06": 19.2}], "agreement": {"margin": 0.2, "all methods": {"on_each_member's_sign": {"agree": 3, "disagree": 0}, "on_each_pair's_order": {"agree": 3, "disagree": 0}}, "r²SCAN against r²SCAN+rVV10": {"on_each_member's_sign": {"agree": 3, "disagree": 0}, "on_each_pair's_order": {"agree": 3, "disagree": 0}, "mean_difference": 0.467, "mean_absolute_difference_as_percent_of_the_mean_size": 2.6, "mean_absolute_difference_in_changes_between_members_as_percent_of_their_mean_size": 14.3}, "PBEsol against r²SCAN+rVV10": {"on_each_member's_sign": {"agree": 3, "disagree": 0}, "on_each_pair's_order": {"agree": 3, "disagree": 0}, "mean_difference": 1.07, "mean_absolute_difference_as_percent_of_the_mean_size": 5.9, "mean_absolute_difference_in_changes_between_members_as_percent_of_their_mean_size": 19.0}, "LDA against r²SCAN+rVV10": {"on_each_member's_sign": {"agree": 3, "disagree": 0}, "on_each_pair's_order": {"agree": 3, "disagree": 0}, "mean_difference": 0.133, "mean_absolute_difference_as_percent_of_the_mean_size": 0.7, "mean_absolute_difference_in_changes_between_members_as_percent_of_their_mean_size": 4.8}, "HSE06 against r²SCAN+rVV10": {"on_each_member's_sign": {"agree": 3, "disagree": 0}, "on_each_pair's_order": {"agree": 3, "disagree": 0}, "mean_difference": -0.167, "mean_absolute_difference_as_percent_of_the_mean_size": 0.9, "mean_absolute_difference_in_changes_between_members_as_percent_of_their_mean_size": 14.3}}}]}